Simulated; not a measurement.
{"formula": "MgO6H12I8", "space_group": "P-1", "property": "orbital make-up of the electronic states", "method": {"name": "r²SCAN+rVV10, with Löwdin's projections of the states", "program": "our DFT code", "known_error": "In our tests on 61 crystals, our DFT code and VASP agreed within 0.05 eV on a centre and 1 point on a share nine times in ten, but another choice of orbitals often changes a share by 10 to 60% of itself, and typically moves a centre by 0.1 eV, or by 0.3 for an early metal's d and 0.7 for a metal's p."}, "notes": ["Our DFT code projects the states on free atoms' orbitals, made orthogonal by Löwdin's method, and our own script averages over energy, so counts and shares are approximate.", "A shell's centre is the mean energy of the middle 80% of its filled states, over all its element's atoms, and its marks are the means around their 10% and 90% points. Its count includes its share of the bonds, so a formally empty shell has one too.", "What a shell has below the lowest energy that is counted, as in the 2s bands of N, O and F, is left out, so its count can be short.", "Energies are from the valence-band top, and states are counted down to −12 eV. A shell may have gaps between its marks, so its centre is a mean and needn't be a level. Weight in a distant band can pull a mark far out, and the centre too.", "The shares of the highest filled and the lowest empty state are means over any states that are degenerate with them. Those within 0.3 eV can differ, since a flatter band nearby can outweigh that state.", "The rest of the states lies in shells that aren't named, such as most elements' outer s, or in no orbital, as between the atoms. Most metals' empty p shells aren't projected on, so their neighbours' counts and shares take in part of that weight.", "These states are calculated without spin–orbit coupling, which would split I 5p.", "The remaining notes are on the crystal's structure and ground state.", "With spin–orbit coupling a gap in r²SCAN+rVV10 is usually too narrow, so it needn't be nearer the real one than the gap without."], "caution": "The crystal's structure or ground state is in some doubt; see the notes after the results.", "values": {"filled_shells": {"O 2p": {"electrons_per_atom": 5.1, "centre_eV": -5.5, "lower_mark_eV": -8.9, "upper_mark_eV": -2.9}, "H 1s": {"electrons_per_atom": 0.4, "centre_eV": -8.3, "lower_mark_eV": -8.9, "upper_mark_eV": -4.2}, "I 5p": {"electrons_per_atom": 5.1, "centre_eV": -1.61, "lower_mark_eV": -3.8, "upper_mark_eV": -0.4}}, "shares_within_0.3_eV_of_the_valence_band_top_percent": {"I 5p": 97, "O 2p": 1, "H 1s": 1, "the rest": 1}, "shares_within_0.3_eV_of_the_conduction_band_bottom_percent": {"I 5p": 94, "the rest": 6}, "shares_of_the_highest_filled_state_percent": {"I 5p": 97, "O 2p": 1, "the rest": 1}, "shares_of_the_lowest_empty_state_percent": {"I 5p": 92, "H 1s": 1, "the rest": 7}}, "structure": {"cell": {"a": 7.43, "b": 8.893, "c": 9.384, "alpha": 63.35, "beta": 68.65, "gamma": 78.59}, "sites": [["Mg", "1a", 0, 0, 0], ["O", "2i", 0.1253, 0.1988, 0.7825], ["O", "2i", 0.1778, 0.8315, 0.9124], ["O", "2i", 0.2011, 0.0141, 0.0947], ["H", "2i", 0.0845, 0.3154, 0.7604], ["H", "2i", 0.1467, 0.776, 0.8562], ["H", "2i", 0.2191, 0.9408, 0.2025], ["H", "2i", 0.1993, 0.1941, 0.6752], ["H", "2i", 0.2879, 0.1068, 0.0398], ["H", "2i", 0.2895, 0.7712, 0.9466], ["I", "2i", 0.0286, 0.3605, 0.2547], ["I", "2i", 0.2663, 0.6342, 0.4295], ["I", "2i", 0.3605, 0.1051, 0.4268], ["I", "2i", 0.4639, 0.3827, 0.8768]], "relaxed_in": "r²SCAN+rVV10", "starting_structure": "a calculated one from the Materials Project"}, "ground_state": {"method": "r²SCAN+rVV10", "program": "our DFT code", "energy_above_hull_meV_per_atom": 0, "magnetic_order": "none"}, "notes_on_the_results": {"notes": ["The remaining notes are on the crystal's structure and ground state.", "In our tests on crystals of molecules, so narrow a gap in r²SCAN+rVV10 was typically 25 to 40% narrower than HSE06's, which may itself be too narrow."]}, "run_times": {"this_property": ["Our DFT code, r²SCAN+rVV10 single point with density of states (27 atoms, 4×4×4 k-mesh, 392-point k-mesh for the density of states): 1.8 min on 16 vCPUs (Intel Xeon)."]}}